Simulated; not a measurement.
{"step": "cyclo[C(CH3)(SiH)CHCHCHCH]* → (MeCp)* + SiH*", "abbreviations": {"MeCp": "methylcyclopentadienyl, C6H7"}, "face": "ScSi(010)", "about": "Part of a network of reactions for the thermal atomic layer deposition of ScSi on itself. The slab was cut from the crystal at rev-vdW-DF2's lattice (a = 3.975, b = 9.870, c = 3.658 Å), and is 7.6 Å thick, with its lowest 50% of atoms held and Sc and Si outermost. In rev-vdW-DF2 it had the lowest surface energy of 26 endings of 9 low-index faces that aren't polar, each in its smallest cell, at chemical potentials midway between those of the film's equilibria with its two neighbouring solids. In rev-vdW-DF2's tests of this slab with Cl, CO and an adatom, a finer k-mesh than the energies' moved an energy of adsorption by up to 0.01 eV (0.6%), a wider cell (where the site was the same) by 0.007 eV (0.3%), and more held layers by 0.02 eV (1.1%), where the percentages are of those energies' mean size. Its low work function can bring the program's warning of density in the vacuum, but 7.5 Å more vacuum moved the energies of HN(CH₃)₂, CH₃ and Br by at most 0.001 eV (0.1% of their binding).", "method": "Plane-wave PAW DFT in our DFT code. rev-vdW-DF2 made the structures and vibrations, from starts that learned potentials proposed, and r²SCAN+rVV10, optB88-vdW and RPBE are single points on those structures. optB88-vdW is close kin to rev-vdW-DF2, so their agreement shows little, and RPBE has no dispersion, so it binds large fragments too weakly. A star marks what is adsorbed. Each fragment is alone in its cell on a clean face, where a film that grows is crowded and rough. Energies are electronic, with no zero-point energy unless they say so. The slab is Sc32Si32, with its lowest 32 atoms held, in a cell of 1.16 nm² by 27.5 Å, with a dipole correction. Its k-mesh is 2×2 shifted for structures and 3×3 for energies, which are extrapolated from a Gaussian smearing of 0.2 eV. Each energy had a search for lower electronic states. rev-vdW-DF2's also tested for a magnet, and the other methods have spin only where it found one. Wavenumbers are with the slab held still, so by the reduced mass the stretch of a bond to one of its atoms is too low, by up to about half where that atom is much the lighter. Reactants and products are each at their lowest found, and apart, from runs that aren't among those timed here. Atoms count as bonded within 1.22 times the sum of their covalent radii plus 0.1 Å, and hollows of different stacking aren't told apart.", "search": "The learned potential PET-MAD began 18 scans and 40 guesses with the bonds half made, and refined the lowest, which it also tried at 24 other places. Another learned potential climbed from 32 copies of the lowest tops. DFT tried 4 of the lowest paths, and a lower one may exist. Moves between sites and conformers are taken to be faster than the step. One calculator jumped between all these structures, which is the likely cause of any warning on its trajectory's energy.", "known_errors": ["Against 15 barriers of small molecules on Ru, Rh, Ir and NiAl, derived from measurements (three are those of functionals that match molecular beams, one of them RPBE), the mean absolute error was 0.41 eV (46% of the mean size) in rev-vdW-DF2, 0.50 (55%) in r²SCAN+rVV10, 0.35 (39%) in optB88-vdW and 0.16 (18%) in RPBE. On average rev-vdW-DF2 put the 7 from the gas 0.56 eV (77%) too low, the 5 splittings on the surface 0.29 eV (31%) too low and the 3 recombinations 0.28 eV (22%) too high. In rev-vdW-DF2, 29 differences between them of over 0.2 eV (0.87 on average) were 58% off, and 86% had the right sign. So rev-vdW-DF2 missed our pass mark (0.2 eV and 25%, with differences under 50% off and 85% right in sign). RPBE met it. Trends between faces are barely tested. No measured case had a halogen, a precursor or a large ligand, or was on Mo or a silicide.", "A random 162 steps were searched again on PET-MAD alone, about three times as hard and from another seed. In rev-vdW-DF2 its top was over 0.1 eV lower (about 14% of a typical barrier) in 24, and that much higher in 11. Only 10 of the lower ones were converged saddles that lead to the products, and those were at most 0.5 eV lower.", "As a test of the program alone, VASP made r²SCAN+rVV10 single points on the same structures for 1099 steps of smaller fragments without spin. Its barriers differed from our DFT code's by a mean 0.004 eV (0.6% of their mean size), and by at most 0.03."], "outcome": "The top is a saddle that was converged on DFT's forces, with a negative curvature along its mode. DFT relaxations from its two sides gave the structures before and after it. Those could stop at 0.05 eV/Å, so either may be a shelf and no true minimum.", "top_above_the_reactants_eV": {"rev-vdW-DF2": 0.24, "r²SCAN+rVV10": 0.28, "optB88-vdW": 0.27, "RPBE": 0.28, "range": "0.04 eV, 15% of their mean size (0.04 eV without RPBE)"}, "reaction_energy_eV": {"rev-vdW-DF2": -1.61, "r²SCAN+rVV10": -1.76, "optB88-vdW": -1.62, "RPBE": -1.62, "range": "0.15 eV, 9% of their mean size (0.15 eV without RPBE)", "signs": "agree"}, "rates": {"about": "By transition-state theory, at kT/h over the highest in free energy of the top and the two sides, with no tunnelling, diffusion or count of equivalent paths. Where two fragments meet, a constant is per site, and is to be multiplied by both coverages. The adsorbate's atoms vibrate harmonically on a rigid slab, with imaginary modes and those under 50 cm⁻¹ raised to that, which understates the entropy of what is loosely bound.", "°C": [200, 300, 400], "forward": {"rev-vdW-DF2_zero_point_change_to_the_top_eV": -0.01, "rev-vdW-DF2_prefactor_over_the_top_at_300_°C_per_s": "1.8e+12", "log10_rate_constant_per_s": {"rev-vdW-DF2": [9.8, 10.2, 10.5], "r²SCAN+rVV10": [9.5, 10.0, 10.3], "optB88-vdW": [9.6, 10.0, 10.4], "RPBE": [9.4, 9.9, 10.3], "range": [0.4, 0.3, 0.2], "range_without_RPBE": [0.3, 0.2, 0.2]}}, "backward": {"rev-vdW-DF2_zero_point_change_to_the_top_eV": 0.0, "rev-vdW-DF2_prefactor_over_the_top_at_300_°C_per_s": "3.8e+12", "log10_rate_constant_per_s": {"rev-vdW-DF2": [-7.2, -3.7, -1.3], "r²SCAN+rVV10": [-9.1, -5.3, -2.6], "optB88-vdW": [-7.5, -3.9, -1.5], "RPBE": [-7.7, -4.1, -1.6], "range": [1.9, 1.6, 1.3], "range_without_RPBE": [1.9, 1.6, 1.3]}}}, "in_rev-vdW-DF2": {"apart": {"cyclo[C(CH3)(SiH)CHCHCHCH]*": "Si to 2 Sc and 1 Si; H to 1 Sc; C to 1 Sc", "(MeCp)*": "C to 1 Sc (×6)", "SiH*": "Si to 4 Sc and 1 Si"}, "along_the_path": {"before": {"eV_against_the_top_on_the_structures_mesh": -0.11, "parting_C5–Si6_Å": 1.95, "bonded": "Si to 2 Sc and 1 Si; H to 1 Sc; C to 1 Sc (×3); C to 2 Sc"}, "top": {"eV_against_the_top_on_the_structures_mesh": 0.0, "parting_C5–Si6_Å": 2.16, "bonded": "C to 1 Sc (×5); Si to 3 Sc and 1 Si; H to 1 Sc"}, "after": {"eV_against_the_top_on_the_structures_mesh": -0.83, "parting_C5–Si6_Å": 3.39, "bonded": "C to 1 Sc (×5); Si to 4 Sc and 1 Si; H to 1 Sc"}}, "at_the_top": {"bonds_to_the_slab_Å": {"C5–Sc(s)": [2.82], "Si6–Si(s)": [2.33], "Si6–Sc(s)": [2.82, 2.87, 3.22], "H7–Sc(s)": [2.04], "C8–Sc(s)": [2.63], "C10–Sc(s)": [2.53], "C12–Sc(s)": [2.54], "C14–Sc(s)": [2.65]}, "own_bonds_Å": {"C1–C5": 1.55, "C5–Si6": 2.16, "Si6–H7": 1.61, "C5–C8": 1.48, "C8–C10": 1.39, "C10–C12": 1.44, "C5–C14": 1.48, "C12–C14": 1.4}, "bader_charge_e": -1.1, "bader_charges_e": {"C1": 0.04, "C5": -0.36, "Si6": 0.42, "C8": -0.14, "C10": -0.13, "C12": -0.14, "C14": -0.14}, "work_function_eV": {"clean": 2.93, "with_it": 3.14}, "d_band_centre_of_the_bonded_atoms_when_clean_eV": 1.38, "largest_move_of_a_slab_atom_Å": 0.38, "wavenumbers_cm-1": "48i 68 83 108 148 169 211 243 259 279 331 340 540 565 579 685 700 730 785 814 842 851 948 993 1008 1016 1038 1067 1109 1180 1253 1337 1346 1383 1424 1428 1438 1473 2909 2980 3009 3052 3099 3117 3133", "structure_Å": "C1 0.00 0.00 4.25; H2 -0.75 0.80 4.29; H3 -0.52 -0.96 4.38; H4 0.72 0.13 5.08; C5 0.76 0.03 2.90; Si6 -0.93 -0.41 1.64; H7 -0.58 -1.95 1.91; C8 1.83 -0.99 2.80; H9 1.67 -2.05 2.94; C10 3.07 -0.37 2.63; H11 4.04 -0.85 2.59; C12 2.84 1.05 2.51; H13 3.63 1.81 2.45; C14 1.47 1.29 2.62; H15 1.01 2.28 2.67; Sc(s) 1.99 0.00 0.37; Si(s) -0.57 -0.08 -0.64; Sc(s) -3.26 -0.06 0.08; Sc(s) -0.44 -2.74 0.04"}}, "run_times": ["a search for a fragment's poses with the learned potential PET-MAD (79 atoms): 443 s on 16 vCPUs (AMD EPYC).", "a search for a step's saddles with the learned potential PET-MAD (79 atoms): 1,194 s on 16 vCPUs (AMD EPYC).", "rev-vdW-DF2 search for a saddle and its ends in our DFT code, with the learned potential PET-MAD choosing the steps, 2 runs (79 atoms): 679 to 2,139 s each on 16 vCPUs (AMD EPYC, Intel Xeon).", "rev-vdW-DF2 relaxation of a slab in our DFT code (64 atoms): 66 s on 16 vCPUs (Intel Xeon).", "rev-vdW-DF2 single point on a slab in our DFT code, with a search for lower electronic states, 3 runs (64 to 79 atoms): 44 to 686 s each on 16 vCPUs (Intel Xeon).", "r²SCAN+rVV10 single point on a slab in our DFT code, with a search for lower electronic states, 2 runs (64 to 79 atoms): 111 to 309 s each on 16 vCPUs (AMD EPYC, Intel Xeon).", "optB88-vdW single point on a slab in our DFT code, with a search for lower electronic states, 2 runs (64 to 79 atoms): 53 to 57 s each on 16 vCPUs (AMD EPYC, Intel Xeon).", "RPBE single point on a slab in our DFT code, with a search for lower electronic states, 2 runs (64 to 79 atoms): 36 to 38 s each on 16 vCPUs (AMD EPYC).", "searches for saddles and their ends with a learned potential, and not DFT (79 atoms): 33 s on one shared H100.", "rev-vdW-DF2 force constants of an adsorbate by finite differences in our DFT code, 3 runs (79 atoms): 680 to 1,662 s each on 16 vCPUs (AMD EPYC, Intel Xeon)."]}